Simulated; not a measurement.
{"formula": "ZrPdGe", "space_group": "Pnma", "property": "electron–phonon coupling and superconductivity", "method": {"name": "An attempt at harmonic phonons and their coupling to the electrons by linear response in r²SCAN, without spin–orbit coupling, and then at the isotropic Eliashberg equations, with an assumed μ* of 0.13, the conventional value (arXiv:cond-mat/9604124), which we take at the phonons' root mean square energy", "program": "dft"}, "notes": ["The DFT code relaxed the crystal again in r²SCAN, where its volume is the same. Linear response gave its harmonic phonons and their coupling to the electrons, on a mesh that stands for a supercell 11 Å wide. The electrons' smearing of 0.4 eV, with which the phonons were calculated, can hide a weak charge-density wave. For the sums over the Fermi surface, the phonons and their coupling were interpolated onto a much denser mesh."], "caution": "Some of these results are doubtful; see the notes after them.", "values": {"electron_phonon_coupling_lambda": null, "superconducting_temperature_K": null}, "structure": {"cell": {"a": 6.707, "b": 3.963, "c": 7.736}, "sites": [["Zr", "4c", 0.0299, 0.25, 0.1849], ["Pd", "4c", 0.1412, 0.25, 0.5614], ["Ge", "4c", 0.2521, 0.25, 0.8773]], "relaxed_in": "r²SCAN", "starting_structure": "a calculated one from the Materials Project"}, "ground_state": {"method": "r²SCAN", "program": "dft", "energy_above_hull_meV_per_atom": 0, "magnetic_order": "none"}, "notes_on_the_results": {"notes": ["No value is given. It is a semimetal or a poor metal, with a plasma energy of 0.9 eV in r²SCAN, whose few carriers depend too much on the functional and the mesh.", "The run's numbers follow all the same. They may be far off.", "Coupling: λ = 0.05, with 0.05 states per eV per atom at r²SCAN's Fermi level. The phonons that couple have a logarithmic mean of 17.8 meV and a root mean square of 20.2 meV, so λ⟨ω²⟩ = 19 meV². That product goes inversely as the mass of the atoms that move, so it weighs light atoms most, and compares the strength of scattering only between crystals of like masses. The highest phonon is 31.8 meV.", "Phonons under 18.1 meV give half of λ. By wavevector, the 5% of the zone that couples most strongly gives half. The three lowest of the 36 branches give 6%. By the atoms that move, Zr gives 0.02, Pd gives 0.02 and Ge gives 0.01.", "Transition: the isotropic Eliashberg equations give none down to 0.1 K with an assumed repulsion of μ* = 0.13, or even 0.10.", "The coupling makes the electrons 1 + λ = 1.05 times as heavy, and with that their heat capacity over the temperature is γ = 0.38 mJ/(mol K²) per formula unit. The bands alone give a plasma energy of E = 0.9 eV and a Fermi speed of v = 0.33 × 10⁶ m/s, in the mean over directions. With no isotropic transition, no gap, penetration depth or coherence length is given.", "With an eighth of the points on the mesh for the Fermi surface, λ comes out 14% lower. That is usually mostly the coarser mesh's own error, and no error bar. The full mesh's density of states is within 3% of the converged one. The phonons' own mesh wasn't refined. At q = (0, 0, 0.5), q = (0, 0.5, 0.5), q = (0.5, 0, 0.5) and q = (0.5, 0.5, 0.5) in the reciprocal axes of the cell that is given, where a distortion would double the primitive cell, the phonons are merely interpolated, so an instability there could be missed."], "on_the_method": {"known_error": "In our tests on 39 superconductors it gave 0.3 to 5.5 times the measured transition temperature, and typically 1.3 times, on 20 its λ was typically 1.5 times the value inferred from experiment, and a few metals that hardly superconduct, or don't, got transitions of up to 12 K. Those runs had passed the checks that this one failed."}}, "run_times": {"this_property": ["r²SCAN single point, 2 runs (12 atoms): 5 s (54 k-points) and 32 s (450 k-points) on 4 vCPUs (Intel Xeon 6975P-C).", "r²SCAN relaxation (12 atoms, 200 k-points, 3 steps): 19 s on 4 vCPUs (Intel Xeon 6975P-C).", "r²SCAN DFPT electron–phonon coupling with its ground state, Boltzmann resistivity and Eliashberg equations (12 atoms, 216 k-points, 8-point q-mesh, 4,096-point fine k- and q-mesh): 81 min on 60 vCPUs (Intel Xeon).", "Together these used 81 vCPU-hours."]}}